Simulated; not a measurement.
{"formula": "Ca2CuZn2P3", "space_group": "P6_3/mmc", "property": "spin–orbit splittings at the band edges", "method": {"name": "r²SCAN with spin–orbit coupling", "program": "dft", "known_error": "In our tests on 11 semiconductors with no atom heavier than tellurium, r²SCAN's split-off energies were typically 5% under the measured ones (in Carrier and Wei, arXiv:cond-mat/0403409), while its gaps are usually too narrow, and its spin splittings have had only one test against measurement (Sakano et al., arXiv:1205.3005)."}, "notes": ["The bands, and so the gap, were made self-consistent with spin–orbit coupling, with no atom moved.", "The crystal has an inversion, which with time reversal keeps every level twofold, so no band's spins are split."], "caution": "The crystal's structure or ground state is in some doubt; see the notes after the results.", "structure": {"cell": {"a": 4.014, "c": 21.466}, "sites": [["Ca", "4e", 0, 0, 0.1586], ["Cu", "2c", "1/3", "2/3", 0.25], ["Zn", "4f", "1/3", "2/3", 0.5425], ["P", "2d", "1/3", "2/3", 0.75], ["P", "4f", "1/3", "2/3", 0.075]], "relaxed_in": "r²SCAN", "starting_structure": "a measured one from the Crystallography Open Database"}, "values": {"r²SCAN_gap_without_the_coupling_eV": 0.43, "r²SCAN_gap_with_the_coupling_eV": 0.41, "valence_top_at": "Γ", "conduction_bottom_at": "M", "valence_spin_splitting_meV": 0, "valence_spin_splitting_coefficient_α_eV_Å": 0, "conduction_spin_splitting_meV": 0, "conduction_spin_splitting_coefficient_α_eV_Å": 0}, "ground_state": {"method": "r²SCAN", "program": "dft", "energy_above_hull_meV_per_atom": 0, "magnetic_order": "none"}, "notes_on_the_results": {"notes": ["Without the coupling, neither edge is a threefold level that lies clear of the other bands, so no split-off energy is given.", "The remaining notes are on the crystal's structure and ground state.", "In r²SCAN, a gap as narrow as this crystal's is often half the real one, or less."]}, "run_times": {"this_property": ["r²SCAN+SOC single point with band energies (16 atoms, 98 k-points, with a search for the band edges): 5.8 min on 16 vCPUs (AMD EPYC)."]}}